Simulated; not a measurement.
{"formula": "HgCd2O3", "space_group": "R-3m", "property": "phonon spectrum", "method": {"name": "harmonic phonons by finite displacements in r²SCAN", "program": "Our DFT code for the forces and phonopy 4.13 for the interpolation, with our own scripts for the force constants and sums", "known_error": "In our tests of r²SCAN, 11 of 136 crystals with a measured structure had an imaginary mode, and in 7 crystals whose lowest mode was at 20i to 73i cm⁻¹, VASP's lay within 9 cm⁻¹ of it."}, "notes": ["The LO–TO splitting is from Born charges and ε∞ found by perturbation theory in our DFT code with r²SCAN.", "The optical frequencies at Γ are without the shift of the longitudinal modes.", "The zone's boundary is listed only where a wave doubles the cell.", "A negative frequency is an imaginary one.", "Wavevectors q are in the reciprocal axes of the conventional cell.", "The values leave out spin–orbit coupling.", "The remaining notes are on the crystal's structure and ground state.", "The gap of an oxide of Zn, Cd, In or tetravalent Sn in r²SCAN is often half the real one."], "caution": "Some of these results are doubtful; see the notes after them.", "structure": {"cell": {"a": 3.42, "c": 26.827}, "sites": [["Hg", "3a", 0, 0, 0], ["Cd", "6c", 0, 0, 0.2161], ["O", "3b", 0, 0, 0.5], ["O", "6c", 0, 0, 0.0736]], "relaxed_in": "r²SCAN", "starting_structure": "a calculated one from the Alexandria database"}, "values": {"has_imaginary_modes": null, "highest_frequency_cm-1": 715, "optical_frequencies_at_gamma_cm-1": [67, 67, 71, 71, 158, 181, 220, 220, 248, 248, 296, 296, 360, 640, 659], "highest_longitudinal_frequency_at_gamma_cm-1": 714, "frequencies_at_zone_boundary_cm-1": {"q = (0, 0, 3/2)": [-7, -7, 40, 40, 86, 94, 94, 116, 201, 212, 212, 254, 254, 295, 295, 436, 640, 715], "q = (1/2, 0, 1/2)": [53, 74, 86, 89, 100, 108, 110, 162, 195, 220, 282, 299, 316, 352, 387, 405, 606, 625], "q = (0, 1/2, 1)": [53, 59, 74, 84, 100, 103, 122, 168, 193, 243, 271, 291, 326, 356, 367, 411, 604, 625]}, "dispersion_cm-1": {"(ζ, 0, 0)": {"ζ = 0": [0, 0, 0, 67, 67, 71, 71, 158, 181, 220, 246, 248, 248, 296, 360, 391, 640, 659], "ζ = 3/8*": [50, 69, 74, 83, 100, 102, 126, 159, 182, 220, 290, 292, 314, 345, 372, 409, 610, 630], "ζ = 3/4": [45, 50, 68, 69, 90, 100, 130, 151, 163, 229, 264, 290, 311, 327, 372, 384, 619, 652], "ζ = 1": [-6, -6, 44, 44, 66, 90, 90, 133, 198, 213, 213, 253, 253, 295, 295, 436, 640, 715], "ζ = 9/8*": [28, 41, 47, 60, 75, 94, 100, 133, 185, 214, 259, 261, 284, 299, 323, 412, 628, 684], "ζ = 3/2": [53, 59, 74, 84, 100, 103, 122, 168, 193, 243, 271, 291, 326, 356, 367, 411, 604, 625]}, "(ζ, ζ, 0)": {"ζ = 0": [0, 0, 0, 67, 67, 71, 71, 158, 181, 220, 246, 248, 248, 296, 360, 391, 640, 659], "ζ = 1/6*": [49, 51, 67, 90, 99, 100, 133, 151, 160, 248, 261, 289, 319, 340, 358, 400, 617, 638], "ζ = 1/4": [60, 72, 72, 95, 114, 118, 127, 164, 167, 270, 287, 289, 346, 358, 366, 393, 606, 625], "ζ = 1/3*": [63, 69, 71, 105, 107, 124, 154, 159, 162, 258, 313, 324, 340, 356, 377, 378, 601, 621], "ζ = 1/2": [53, 59, 74, 84, 100, 103, 122, 168, 193, 243, 271, 291, 326, 356, 367, 411, 604, 625]}, "(0, 0, ζ)": {"ζ = 0": [0, 0, 0, 67, 67, 71, 71, 169, 181, 220, 220, 248, 248, 296, 296, 435, 640, 714], "ζ = 3/8*": [-2, -2, 26, 58, 58, 79, 79, 160, 187, 218, 218, 249, 249, 296, 296, 435, 640, 714], "ζ = 3/4*": [-4, -4, 49, 49, 50, 86, 86, 144, 195, 215, 215, 251, 251, 296, 296, 435, 640, 714], "ζ = 9/8*": [-6, -6, 42, 42, 73, 92, 92, 127, 199, 213, 213, 254, 254, 295, 295, 436, 640, 715], "ζ = 3/2": [-7, -7, 40, 40, 86, 94, 94, 116, 201, 212, 212, 254, 254, 295, 295, 436, 640, 715]}}, "density_of_states": {"bin_width_cm-1": 40, "percent_of_modes": [1, 17, 16, 9, 7, 3, 7, 10, 9, 7, 3, 0, 0, 0, 0, 9, 2, 0], "percent_imaginary": "<0.1"}, "mean_frequency_cm-1": null, "zero_point_energy_meV_per_atom": null, "vibrational_entropy_J_per_K_mol_atoms": null, "isochoric_heat_capacity_J_per_K_mol_atoms": null}, "ground_state": {"method": "r²SCAN", "program": "our DFT code", "energy_above_hull_meV_per_atom": 7, "magnetic_order": "none"}, "notes_on_the_results": {"notes": ["The force constants are from frozen waves at 8 distinct wavevectors, on a superlattice that is at least 13 Å across. One more wave was calculated, where the interpolation was imaginary.", "It isn't settled whether any mode is imaginary. The lowest calculated mode is 7i cm⁻¹ at q = (0, 0, 3/2). That mode's stiffness is within the calculation's noise of zero. It has 82% of its kinetic energy on Cd and 18% on O, and moves the atoms mostly perpendicular to c.", "The sums over the modes don't count as values, since they need every mode to be real, which is in doubt. With every imaginary mode taken as a real one of the same size, the sums over the zone give a mean frequency of 244 cm⁻¹, a zero-point energy of 45.5 meV per atom, and at 298 K an entropy of 29.8 and a heat capacity of 21.5 J/(K·mol of atoms). The lowest gap in the spectrum runs from 201 to 212 cm⁻¹.", "The dispersion's lines are in the reciprocal axes of the conventional cell, and run from Γ up to the wave that doubles the primitive cell. A point with * is interpolated, which is least sure for the lowest branches, and can make a real mode imaginary. At ζ = 0 the longitudinal modes have their shift for that direction. Here the interpolation may well make the lowest modes too soft."]}, "run_times": {"this_property": ["Our DFT code, r²SCAN single point (6 atoms, 800 k-points): 9 s on 4 vCPUs (Intel Xeon).", "Our DFT code, r²SCAN single point, 48 runs: from 8 s (6 atoms, 800 k-points) to 93 s (24 atoms, 200 k-points) on 16 vCPUs, summing to 34 min.", "Our DFT code, r²SCAN DFPT permittivity and Born charges with their ground state (6 atoms, 512 k-points, 1,352-point k-mesh for the density and further k-points of its own for the field's response): 2.0 min on 16 vCPUs (AMD EPYC).", "phonopy, phonon spectrum and thermal properties from given force constants (6 atoms): 2 s on 4 vCPUs (Intel Xeon).", "Our DFT code, r²SCAN single point, 7 runs: from 17 s (6 atoms, 864 k-points) to 49 s (18 atoms, 288 k-points) on 16 vCPUs (AMD EPYC), summing to 4.3 min.", "phonopy, phonon density of states from given force constants (6 atoms): 2 s on 4 vCPUs (Intel Xeon).", "phonopy, phonon dispersion from given force constants (6 atoms): 1 s on 4 vCPUs (Intel Xeon).", "Together these used 11 vCPU-hours."]}}